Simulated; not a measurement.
{"material": "amorphous Si₀.₈Hf₀.₂O₁.₇₁N₀.₁₉ on 4H-SiC", "family": "amorphous insulators on GaN and silicon carbide", "design": {"channel": "4H-SiC", "host": "Si", "guest": "Hf", "share": 0.2, "nitrogen": 0.1}, "what": "one cell of amorphous Si₀.₈Hf₀.₂O₁.₇₁N₀.₁₉", "formula": "Hf8N8O68Si32", "method": "Quenched from the melt with the learned potential PET-MAD, which also gave the vibrations, and relaxed with its cell in r²SCAN (our DFT code). The gap with vibrations is from one snapshot, so its difference from the gap at rest is noisy. A gap is at Γ. It passes over one filled level for every 20 anions, and up to as many empty ones that are spread over fewer than ten atoms. The optical permittivity is from r²SCAN in VASP.", "check_against_measurements": {"summary": "Barriers for holes were compared with 18 photoemission values from three groups, mostly of simple oxides on GaN. A change of insulator within one group's values was 0.63 eV off, against 1.03 eV for predicting no change, but among the metal oxides alone it was hardly better than predicting no change. Barriers for electrons failed the same check (1.6 eV off, no better than no change), and oxynitrides, the interface's own dipole and the other properties are unchecked.", "properties": {"barrier for holes": {"bar": "missed, with an error in a change of 0.63 eV, where 0.5 was allowed and predicting no change gives 1.03", "least_change_taken_as_resolved": "0.65 eV"}}, "failed": {"barrier for electrons": "an error in a change of 1.63 eV, against a bar of 0.50 and 1.60 for predicting no change"}}, "known_limit": "Against 12 measured cases on GaN and SiC, ten of this method's conduction edges were within about 0.8 eV, as often high as low. MgO's was about 3 eV too low, and that of an oxide of Al and Ti 1.5 eV too high. So a change in the barrier for electrons between insulators was no better than predicting none.", "caveats": ["By our own rule, a cell is partly crystallised if its cations' strongest Bragg peak is over half a perfect crystal's. Glassy ones have 0.15 to 0.4 of it, and some lie between.", "The hybrid's gaps of these glasses can miss those of real films by about 2 eV either way. Silica's is 9.9 eV against a measured 8.9 (Afanas'ev and Stesmans, 2000), and MgO's barriers on GaN are 2.3 eV for holes and 0.1 for electrons, against a measured 1.2 and 2.8 (Supardan and colleagues, 2019)."], "quench_ps": 13.8, "partly_crystallised": false, "density_g_cm3": 3.492, "optical_permittivity_zz": 2.577, "gap_ev": {"r2scan": 4.225, "hse06": 5.174, "dielectric_dependent_pbe0": 7.17, "dielectric_dependent_pbe0_with_vibrations": 6.97}, "cations": {"Hf": {"anions_around": 5.25, "median_bond_angstrom": 2.032}, "Si": {"anions_around": 4.031, "median_bond_angstrom": 1.629}}, "largest_force_left_ev_angstrom": 0.049, "structure_from_learned_potential": {"lattice_angstrom": [[11.847, 0.0, 0.0], [0.0, 11.847, 0.0], [0.0, 0.0, 11.847]], "sites_fractional": [["N", 0.4979, 0.6475, 0.4977], ["O", 0.3397, 0.943, 0.8344], ["O", 0.6556, 0.6735, 0.6786], ["O", 0.847, 0.2625, 0.9142], ["Si", 0.1624, 0.6426, 0.9551], ["Si", 0.6606, 0.7792, 0.2166], ["Hf", 0.615, 0.2441, 0.508], ["Si", 0.7831, 0.4185, 0.1732], ["O", 0.4102, 0.2315, 0.8192], ["O", 0.1859, 0.5707, 0.6781], ["O", 0.2258, 0.9918, 0.3797], ["Si", 0.577, 0.264, 0.1314], ["O", 0.651, 0.3961, 0.6185], ["O", 0.9052, 0.7876, 0.9906], ["Hf", 0.7839, 0.1741, 0.7622], ["Si", 0.363, 0.6911, 0.797], ["Hf", 0.5436, 0.5726, 0.8724], ["O", 0.2436, 0.3383, 0.9273], ["O", 0.1384, 0.3921, 0.5543], ["Si", 0.1406, 0.7256, 0.1886], ["O", 0.2281, 0.5751, 0.4575], ["Si", 0.9207, 0.2619, 0.034], ["O", 0.7253, 0.2277, 0.3928], ["Si", 0.7622, 0.6425, 0.7606], ["O", 0.4295, 0.5882, 0.7358], ["O", 0.3335, 0.4463, 0.309], ["Si", 0.274, 0.2405, 0.8296], ["O", 0.86, 0.0359, 0.4375], ["O", 0.5368, 0.5181, 0.2558], ["O", 0.833, 0.3413, 0.7378], ["O", 0.741, 0.5899, 0.4725], ["O", 0.3712, 0.6618, 0.2991], ["O", 0.0158, 0.2118, 0.5697], ["Si", 0.1016, 0.2907, 0.6391], ["O", 0.6392, 0.9087, 0.1927], ["O", 0.5424, 0.4125, 0.8217], ["N", 0.0805, 0.6988, 0.8494], ["O", 0.1859, 0.7296, 0.0606], ["O", 0.7939, 0.7563, 0.1984], ["Si", 0.3137, 0.909, 0.3143], ["Si", 0.9421, 0.3527, 0.8381], ["Si", 0.7847, 0.4181, 0.633], ["O", 0.2085, 0.1447, 0.9088], ["Si", 0.8995, 0.7317, 0.1152], ["N", 0.8241, 0.8077, 0.504], ["O", 0.3478, 0.443, 0.5922], ["O", 0.8463, 0.3947, 0.5111], ["N", 0.5165, 0.3782, 0.4428], ["Si", 0.4623, 0.7193, 0.3838], ["O", 0.057, 0.0212, 0.2299], ["Si", 0.275, 0.5668, 0.3294], ["Si", 0.0371, 0.1577, 0.2002], ["Si", 0.908, 0.9225, 0.4914], ["O", 0.1005, 0.5335, 0.014], ["O", 0.1919, 0.8344, 0.267], ["O", 0.3737, 0.9552, 0.2045], ["O", 0.0097, 0.7619, 0.1914], ["O", 0.5404, 0.9644, 0.7458], ["Si", 0.5035, 0.9818, 0.6126], ["Hf", 0.6563, 0.7425, 0.5221], ["O", 0.9535, 0.5765, 0.4513], ["Si", 0.9666, 0.4981, 0.0251], ["O", 0.8259, 0.5428, 0.6762], ["Si", 0.2753, 0.928, 0.7164], ["O", 0.0208, 0.8889, 0.4133], ["O", 0.8179, 0.4557, 0.3002], ["O", 0.363, 0.9556, 0.6159], ["O", 0.9572, 0.9516, 0.6152], ["Si", 0.5787, 0.5635, 0.1348], ["O", 0.5978, 0.7521, 0.3397], ["N", 0.8677, 0.7325, 0.7594], ["O", 0.7059, 0.5166, 0.1176], ["Si", 0.4688, 0.4099, 0.3133], ["Si", 0.8389, 0.5089, 0.4227], ["O", 0.7048, 0.3071, 0.1594], ["O", 0.3978, 0.8426, 0.3955], ["Hf", 0.5013, 0.4974, 0.5756], ["O", 0.5013, 0.5365, 0.0273], ["N", 0.471, 0.7589, 0.8554], ["O", 0.5198, 0.9582, 0.9642], ["O", 0.9062, 0.5997, 0.0899], ["Si", 0.1399, 0.6921, 0.7169], ["Hf", 0.9147, 0.6845, 0.5771], ["Si", 0.1655, 0.2443, 0.0001], ["Hf", 0.8849, 0.1984, 0.4505], ["Si", 0.2261, 0.4943, 0.5691], ["Si", 0.1064, 0.9445, 0.3272], ["O", 0.9957, 0.9059, 0.8355], ["O", 0.5734, 0.8854, 0.5464], ["O", 0.1524, 0.9836, 0.7081], ["O", 0.578, 0.131, 0.1508], ["Si", 0.5301, 0.2831, 0.8656], ["O", 0.1712, 0.6077, 0.2482], ["O", 0.9381, 0.0998, 0.7708], ["Si", 0.955, 0.7789, 0.8602], ["O", 0.5882, 0.7009, 0.1325], ["N", 0.1436, 0.2186, 0.1332], ["O", 0.2158, 0.2413, 0.7039], ["O", 0.0651, 0.743, 0.6182], ["O", 0.4847, 0.3125, 0.2184], ["Hf", 0.5161, 0.9875, 0.1231], ["O", 0.2636, 0.7732, 0.7216], ["O", 0.5288, 0.1059, 0.5601], ["O", 0.0394, 0.3526, 0.7454], ["O", 0.7078, 0.595, 0.8745], ["Si", 0.4736, 0.9019, 0.8503], ["O", 0.0334, 0.2895, 0.9515], ["O", 0.9253, 0.1513, 0.1089], ["Si", 0.0128, 0.9914, 0.7315], ["O", 0.7596, 0.1872, 0.6025], ["O", 0.5386, 0.2865, 0.0025], ["O", 0.9278, 0.4764, 0.8943], ["O", 0.2818, 0.6261, 0.8899], ["O", 0.6301, 0.2015, 0.8182], ["O", 0.9843, 0.2109, 0.3158], ["N", 0.9055, 0.3883, 0.0998]]}, "structure_after_r2scan": {"lattice_angstrom": [[11.484, -0.106, 0.113], [-0.106, 12.315, 0.1], [0.113, 0.1, 11.86]], "sites_fractional": [["N", 0.4943, 0.6617, 0.4882], ["O", 0.3296, 0.9711, 0.8236], ["O", 0.6651, 0.6841, 0.6605], ["O", 0.8603, 0.2653, 0.9122], ["Si", 0.1672, 0.6477, 0.9654], ["Si", 0.6448, 0.7728, 0.1921], ["Hf", 0.6138, 0.2472, 0.506], ["Si", 0.7788, 0.4214, 0.1741], ["O", 0.4137, 0.1856, 0.8239], ["O", 0.2041, 0.5766, 0.6915], ["O", 0.2286, 0.9998, 0.3608], ["Si", 0.5699, 0.2536, 0.1437], ["O", 0.6497, 0.3971, 0.6178], ["O", 0.9005, 0.7761, 0.9933], ["Hf", 0.7979, 0.1798, 0.7623], ["Si", 0.3866, 0.7188, 0.8272], ["Hf", 0.523, 0.5119, 0.8672], ["O", 0.2689, 0.3156, 0.9255], ["O", 0.1711, 0.3973, 0.5721], ["Si", 0.1292, 0.7271, 0.2021], ["O", 0.2398, 0.576, 0.4692], ["Si", 0.9266, 0.2708, 0.0379], ["O", 0.731, 0.2309, 0.3937], ["Si", 0.7517, 0.6356, 0.7547], ["O", 0.447, 0.6162, 0.767], ["O", 0.3211, 0.4523, 0.308], ["Si", 0.2773, 0.2163, 0.8303], ["O", 0.8597, 0.0407, 0.4588], ["O", 0.5321, 0.5105, 0.2508], ["O", 0.8388, 0.3495, 0.7387], ["O", 0.706, 0.5672, 0.4623], ["O", 0.3662, 0.6624, 0.2922], ["O", 0.023, 0.2288, 0.5708], ["Si", 0.117, 0.2947, 0.6435], ["O", 0.6375, 0.8929, 0.1419], ["O", 0.5351, 0.3625, 0.8246], ["N", 0.0851, 0.6972, 0.8567], ["O", 0.175, 0.7273, 0.0739], ["O", 0.7789, 0.7383, 0.1916], ["Si", 0.3118, 0.9101, 0.3036], ["Si", 0.9484, 0.3618, 0.8398], ["Si", 0.7883, 0.4203, 0.6326], ["O", 0.1875, 0.1401, 0.909], ["Si", 0.895, 0.7219, 0.1176], ["N", 0.8231, 0.8046, 0.4925], ["O", 0.3849, 0.4717, 0.6082], ["O", 0.8489, 0.4007, 0.509], ["N", 0.5156, 0.3753, 0.4288], ["Si", 0.4538, 0.7266, 0.3744], ["O", 0.0467, 0.0218, 0.224], ["Si", 0.2693, 0.5705, 0.3358], ["Si", 0.0383, 0.1559, 0.2004], ["Si", 0.9019, 0.922, 0.4938], ["O", 0.1142, 0.5305, 0.0137], ["O", 0.1839, 0.8397, 0.2653], ["O", 0.3799, 0.9451, 0.1917], ["O", 0.9953, 0.7623, 0.2034], ["O", 0.5408, 0.9886, 0.7351], ["Si", 0.5021, 0.991, 0.6038], ["Hf", 0.6471, 0.7591, 0.5141], ["O", 0.9322, 0.5911, 0.4543], ["Si", 0.9751, 0.4977, 0.0268], ["O", 0.8224, 0.5447, 0.6683], ["Si", 0.2734, 0.9267, 0.7112], ["O", 0.0219, 0.9012, 0.4172], ["O", 0.8171, 0.4597, 0.2983], ["O", 0.3614, 0.954, 0.6061], ["O", 0.9429, 0.9246, 0.6239], ["Si", 0.5733, 0.5551, 0.128], ["O", 0.5861, 0.7679, 0.3204], ["N", 0.864, 0.7199, 0.7666], ["O", 0.707, 0.5168, 0.1114], ["Si", 0.4561, 0.4066, 0.3036], ["Si", 0.8262, 0.5108, 0.4222], ["O", 0.6948, 0.3141, 0.1644], ["O", 0.3851, 0.8418, 0.3902], ["Hf", 0.5369, 0.5055, 0.5311], ["O", 0.4936, 0.5117, 0.0283], ["N", 0.4744, 0.8104, 0.8724], ["O", 0.5076, 0.0154, 0.9535], ["O", 0.9208, 0.5966, 0.0948], ["Si", 0.1539, 0.693, 0.7256], ["Hf", 0.916, 0.6947, 0.583], ["Si", 0.171, 0.2407, 0.0015], ["Hf", 0.8893, 0.1984, 0.4565], ["Si", 0.2533, 0.5042, 0.586], ["Si", 0.1027, 0.9511, 0.3202], ["O", 0.9897, 0.8949, 0.8382], ["O", 0.576, 0.8986, 0.5397], ["O", 0.1452, 0.9735, 0.6965], ["O", 0.5772, 0.129, 0.1861], ["Si", 0.5314, 0.2396, 0.8753], ["O", 0.1555, 0.6154, 0.2686], ["O", 0.9366, 0.0855, 0.7612], ["Si", 0.9538, 0.7694, 0.8639], ["O", 0.5707, 0.6863, 0.1217], ["N", 0.1517, 0.2136, 0.1352], ["O", 0.2256, 0.2312, 0.7038], ["O", 0.075, 0.7356, 0.6249], ["O", 0.4651, 0.3111, 0.2116], ["Hf", 0.5215, 0.9997, 0.1133], ["O", 0.2725, 0.7816, 0.7339], ["O", 0.5255, 0.1099, 0.5447], ["O", 0.0529, 0.3495, 0.7525], ["O", 0.6831, 0.5676, 0.8517], ["Si", 0.4682, 0.9419, 0.8476], ["O", 0.0463, 0.3065, 0.9626], ["O", 0.9228, 0.1627, 0.112], ["Si", 0.0057, 0.9754, 0.7313], ["O", 0.7592, 0.2024, 0.6057], ["O", 0.5359, 0.2487, 0.0117], ["O", 0.9336, 0.4796, 0.8957], ["O", 0.2974, 0.6475, 0.913], ["O", 0.6449, 0.1752, 0.8317], ["O", 0.9899, 0.2026, 0.32], ["N", 0.9047, 0.3915, 0.1002]]}, "run_times": ["r²SCAN and HSE06 on the channel's crystal in our DFT code (8 atoms): 8 s on 16 vCPUs (Intel Xeon).", "melt, quench and vibrations of the glass with PET-MAD, 6 runs (116 atoms): 3,209 to 3,481 s each on 4 vCPUs (AMD EPYC).", "r²SCAN relaxation of the glass in our DFT code, 6 runs (116 atoms): 228 to 942 s each on 16 vCPUs (AMD EPYC, Intel Xeon).", "levels of the glass in our DFT code, once with HSE06 and twice with dielectric-dependent PBE0, 6 runs (116 atoms): 462 to 1,252 s each on 16 vCPUs (AMD EPYC, Intel Xeon).", "melt and quench of the insulator on the channel with PET-MAD, 10 runs (281 atoms): 629 to 1,725 s each on 16 vCPUs (AMD EPYC, Intel Xeon).", "r²SCAN relaxation of the stack in our DFT code, 10 runs (377 atoms): 152 to 531 s each on 16 vCPUs (AMD EPYC, Intel Xeon)."]}